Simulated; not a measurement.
{"formula": "SrMgVF6", "space_group": "P-31c", "property": "orbital make-up of the electronic states", "method": {"name": "r²SCAN+U (U = 1 eV on V), with Löwdin's projections of the states", "program": "our DFT code", "known_error": "In our tests on eleven compounds of Cr to Ni, VASP's U, which acts on other orbitals than our DFT code's, gave the d states 1 to 9 points more of the valence edge, in one made the lowest empty state another band's, and moved the d states' centre up by up to 0.4 eV and the anion's p down by up to 0.6 in the five where those were compared, while another choice of orbitals often changes a share by 10 to 60% of itself."}, "notes": ["Our DFT code projects the states on free atoms' orbitals, made orthogonal by Löwdin's method, and our own script averages over energy, so counts and shares are approximate.", "A shell's centre is the mean energy of the middle 80% of its filled states, over all its element's atoms, and its marks are the means around their 10% and 90% points. Its count includes its share of the bonds, so a formally empty shell has one too.", "What a shell has below the lowest energy that is counted, as in the 2s bands of N, O and F, is left out, so its count can be short.", "Energies are from the valence-band top, and states are counted down to −12 eV. A shell may have gaps between its marks, so its centre is a mean and needn't be a level. Weight in a distant band can pull a mark far out, and the centre too.", "The U lowers the filled states of the shell that it acts on and raises the empty ones, so these figures depend on its size.", "The shares of the highest filled and the lowest empty state are means over any states that are degenerate with them. Those within 0.3 eV can differ, since a flatter band nearby can outweigh that state.", "The empty d shell of Sr is projected on for the shares, and not for the counts.", "The d shell of Sr is wide enough to take in part of the neighbours' states, so its weight in the filled states can be too high.", "The remaining notes are on the crystal's structure and ground state.", "In our tests on five chlorides and bromides, the gap in r²SCAN with a U was up to 1.5 eV too narrow. We have tested no fluoride, whose gap may be several eV too narrow.", "r²SCAN+U can choose the wrong magnetic order, or give one to a crystal that really has none."], "caution": "Some of these results are doubtful; see the notes after them.", "values": {"filled_shells": {"V 3d": {"electrons_per_atom": 3.4, "centre_eV": -0.74, "lower_mark_eV": -6.6, "upper_mark_eV": 0.0}, "F 2p": {"electrons_per_atom": 5.8, "centre_eV": -6.21, "lower_mark_eV": -7.3, "upper_mark_eV": -5.4}}, "shares_within_0.3_eV_of_the_valence_band_top_percent": {"V 3d": 92, "F 2p": 7, "the rest": 1}, "shares_within_0.3_eV_of_the_conduction_band_bottom_percent": {"F 2p": 1, "V 3d": 1, "Sr 4d": 1, "the rest": 98}, "shares_of_the_highest_filled_state_percent": {"V 3d": 91, "F 2p": 8}, "shares_of_the_lowest_empty_state_percent": {"V 3d": 1, "the rest": 99}, "other_spins_edge_below_the_valence_band_top_eV": 5.22, "other_spins_edge_above_the_conduction_band_bottom_eV": 0.23, "top_and_bottom_have_opposite_spins": false}, "structure": {"cell": {"a": 5.352, "c": 10.333}, "sites": [["Sr", "2b", 0, 0, 0], ["Mg", "2c", "1/3", "2/3", 0.25], ["V", "2d", "2/3", "1/3", 0.25], ["F", "12i", 0.0136, 0.3672, 0.144]], "relaxed_in": "r²SCAN+U (U = 1 eV on V)", "starting_structure": "a calculated one from the Alexandria database"}, "ground_state": {"method": "r²SCAN+U", "program": "our DFT code", "energy_above_hull_meV_per_atom": 29, "magnetic_order": "ferromagnetic", "kind_of_order_is_decided_in_this_method": false}, "notes_on_the_results": {"notes": ["The rest of the states lies in shells that aren't named, such as most elements' outer s, or in no orbital, as between the atoms. At the conduction-band bottom it is so large that the named shells are a poor description. Most metals' empty p shells aren't projected on, so their neighbours' counts and shares take in part of that weight.", "The remaining notes are on the crystal's structure and ground state.", "The magnetic order is undecided, since the lowest states are too close to rank with confidence.", "The gap depends on the order: in r²SCAN+U and on the same k-points, another state, with opposed spins and no net moment, has a gap that is 0.12 eV wider."]}, "run_times": {"this_property": ["Our DFT code, r²SCAN+U single point with density of states, 2 runs (18 atoms, 108 k-points, 864-point k-mesh for the density of states, spin-polarised): 33 to 45 s each on 16 vCPUs (AMD EPYC).", "Of these, the runs added for the analysis of the shells (methods run: r²SCAN+U) used 8.8 vCPU-minutes.", "Of these, the runs added for the analysis of the band edges (methods run: r²SCAN+U) used 12 vCPU-minutes.", "A calculation may also rest on runs that weren't added for it."]}}